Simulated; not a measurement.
{"formula": "Ca2AgBiS4", "space_group": "Fmm2", "property": "refractive index and optical absorption", "method": {"name": "r²SCAN by independent particles, moved to HSE06's gap, without excitons, local fields, phonons or spin–orbit coupling", "program": "dft", "known_error": "In our test on PbTe, whose gap spin–orbit coupling nearly closes, this method falsely made it a solar cell of 28% efficiency."}, "notes": ["If p, d or f levels of Bi form a band edge, spin–orbit coupling mixes them, which can brighten a weak or forbidden transition, though not one that parity forbids, and can shrink the spread between polarisations.", "The onsets share the error of HSE06's gap. In our tests on 56 compounds of Tl, Pb or Bi, HSE06 without spin–orbit coupling missed the measured gap by 0.5 eV on average, and was usually too wide.", "Coordinates of k are in the reciprocal axes of the conventional cell.", "The remaining notes are on the crystal's structure and ground state.", "The ground state's two gaps alone don't show whether spin–orbit coupling has inverted the bands.", "r²SCAN puts Cu's and Ag's filled d levels too high, so such a compound's gap is typically 0.6 to 1.1 eV too narrow, and can close.", "With spin–orbit coupling a gap in r²SCAN is usually too narrow, unless the bands are inverted, so it needn't be nearer the real one than the gap without."], "caution": "Some of these results are doubtful; see the notes after them.", "values": {"refractive_index_at_long_wavelengths": 2.92, "electronic_permittivity": 8.53, "refractive_index_at_589_nm": 3.39, "refractive_index_at_589_nm_by_polarisation": {"along a": 3.51, "along b": 3.18, "along c": 3.51}, "birefringence_at_long_wavelengths": 0.199, "birefringence_at_589_nm": 0.334, "abbe_number": null, "onset_of_direct_absorption_at_1_per_μm_eV": 1.44, "onset_above_band_gap_eV": 0.13, "onset_of_direct_absorption_at_10_per_μm_eV": 2.1, "direct_absorption_at_589_nm_per_μm": 10, "efficiency_of_an_ideal_solar_cell_0.5_μm_thick_by_direct_absorption_percent": 28.9}, "structure": {"cell": {"a": 8.003, "b": 11.466, "c": 8.03}, "sites": [["Ag", "4a", 0, 0, 0], ["Ca", "8b", 0.25, 0.25, 0.2178], ["Bi", "4a", 0, 0, 0.4846], ["S", "8c", 0, 0.2459, 0.4687], ["S", "8d", 0.2394, 0, 0.7117]], "relaxed_in": "r²SCAN", "starting_structure": "a calculated one from the Alexandria database"}, "ground_state": {"method": "r²SCAN", "program": "dft", "energy_above_hull_meV_per_atom": 13, "magnetic_order": "none"}, "notes_on_the_results": {"notes": ["Spin–orbit coupling takes much of HSE06's gap, so this spectrum, which lacks it, may be far from the real one.", "Every transition is moved up by 0.46 eV, which makes the least direct gap 1.40 eV, as in HSE06. The band gap in HSE06 is 1.31 eV, and without phonons nothing is absorbed between the two.", "The transition across r²SCAN's least direct gap, at the zone-boundary point k = (1, 0, 0), is weak: its Kane energy 2|p|²/m is 0.68 eV, as a mean over polarisations (2.1 along a, 0.00 along b and 0.00 along c). The first transition at that point whose mean Kane energy is 1 eV or more lies 0.24 eV higher.", "Some polarisation reaches 1 per μm at 1.40 eV, and at 2.33 eV all of them do, a spread of 0.93 eV. By axis, it is first reached at 1.40 eV along a, 2.33 eV along b and 1.53 eV along c.", "Up to 8 eV, the mean ε₂, smoothed, has a peak of 14 at 3.7 eV.", "Light of 589 nm lies above the direct gap, so the index there is the real part of a complex one, which we haven't tested and which can change fast with the wavelength. The mean index doesn't rise from 656 nm to 486, where it is 3.32 and 3.28, so it has no Abbe number.", "Sunlight (AM1.5G) offers 35.7 mA/cm² above the band gap of 1.31 eV, of which a film 500 nm thick on a mirror, with no reflection at its front, absorbs 31.2 by direct transitions. With only the radiative loss of a perfect absorber with that gap, a film's efficiency would be 28.9%.", "Spin–orbit coupling, which is left out, narrows the least direct gap by 0.74 eV, and may move the onsets by as much. A solar cell's efficiency could be far from this one."]}, "run_times": {"this_property": ["HSE06 single point with band energies (8 atoms, 75 k-points, bands at 8 k-points): 35 s on 16 vCPUs (AMD EPYC).", "HSE06 single point (8 atoms, 75 k-points): 95 s on 16 vCPUs (AMD EPYC).", "r²SCAN single point with independent-particle optics, 2 runs (8 atoms, 180 k-points): 21 s (1 k-point for the optics, 23 empty bands) and 2.9 min (45 empty bands) on 4 vCPUs (AMD EPYC).", "Together these used 48 vCPU-minutes."]}}